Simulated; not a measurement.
{"formula": "Ca2Pd5Zn2Bi", "space_group": "P4/mbm", "property": "optical response and colour of a metal", "method": {"name": "r²SCAN", "program": "dft", "known_error": "In our tests on 21 metals, its reflectance near 633 nm missed the measured one by 4 percentage points in the median, but by 19 to 28 in copper, TiN and AuAl₂, and in an earlier test by 38 in VN."}, "notes": ["The spectrum is that of independent particles, without local fields or spin–orbit coupling. The free electrons' damping isn't calculated, but taken as 0.1 eV. The transitions between bands are smeared by 0.1 eV, and their lifetimes, which would smooth peaks and dips, are left out.", "A reflectance is a flat surface's at normal incidence, and the colour is that of its mirror reflection in daylight. They and ε are means over polarisations. The film is free-standing and has that mean ε, and the sunlight is AM1.5G. The sphere is far smaller than the wavelength, and a value for a range is a mean over photon energy.", "The lowest plasmon is taken as the first energy at which ε₁ rises through zero with an ε₂ under 2, or under 5 if that zero is sharp. The strongest peak of energy loss can lie far higher. Over 8 eV ε₁ often grazes zero, so the plasmon can be many eV wide, and another zero could have counted. Its energy hasn't been tested against measurement."], "structure": {"cell": {"a": 9.87, "c": 3.786}, "sites": [["Ca", "4g", 0.1778, 0.6778, 0], ["Pd", "2c", 0, 0.5, 0.5], ["Pd", "8j", 0.0699, 0.2148, 0.5], ["Zn", "4g", 0.3826, 0.8826, 0], ["Bi", "2a", 0, 0, 0]], "relaxed_in": "r²SCAN", "starting_structure": "a calculated one from the Alexandria database"}, "values": {"unscreened_plasma_energy_of_free_electrons_eV": 3.22, "least_unscreened_plasma_energy_over_polarisations_eV": 2.64, "polarisation_of_plasmon_and_onset": "along c", "lowest_plasmon_eV": 9.28, "interband_onset_eV": null, "reflectance_percent": {"450 nm": 55, "550 nm": 55, "633 nm": 60, "650 nm": 60}, "permittivity_at_633_nm": {"ε1": -5.7, "ε2": 18}, "interband_ε2": {"0.5 eV": 46, "0.75 eV": 49, "1 eV": 41, "1.25 eV": 43, "1.5 eV": 30, "2 eV": 17, "3 eV": 9.6, "5 eV": 5.6}, "plasmonic_quality_−ε1/ε2_at_633_nm": 0.31, "colour_CIELAB": {"L*": 80, "a*": 2, "b*": 1, "C*": 2}, "sunlight_absorbed_by_an_opaque_piece_percent": 40, "daylight_through_a_10_nm_film_percent": 27, "width_of_hyperbolic_range_eV": 0.0, "absorption_of_a_small_sphere_in_water_um2_per_um3": {"400 to 700 nm": 19, "700 to 1350 nm": 4.1}, "mean_interband_ε2_from_800_to_2500_nm": 43}, "ground_state": {"method": "r²SCAN", "program": "dft", "energy_above_hull_meV_per_atom": 48, "magnetic_order": "none"}, "notes_on_the_results": {"notes": ["The free electrons' plasma energy is 3.22 eV (2.6 across c and 4.2 along c). The plasmon is given for light polarised along c, where the crystal conducts best. With the transitions between bands, the lowest plasmon lies at 9.28 eV, where that polarisation's ε₁ rises through zero and ε₂, with the free electrons' part, is 1.6.", "Up to 8 eV, the mean ε₂ of the transitions between bands has a local peak of 52 at 0.7 eV. For light polarised along c, the ε₂ of the transitions between bands is already over 1 at 0.3 eV, the lowest energy that is looked at, so no onset is given. A clear window, in which it stays under 1 just above the plasmon, is looked for only where the plasmon lies under 5 eV.", "At 633 nm, depending on the polarisation, it reflects 57% across c and 65% along c, a contrast of 9 points by the unrounded values.", "The absorption of a small sphere of it in water has no strong, clear peak between 0.5 and 5 eV, but rises to 81 μm² per μm³ by 5 eV. The sphere's plasmon needs ε₁ near −3.5 and a small ε₂.", "From 0.35 eV to 1.35 eV, ε₁ is negative for one polarisation and positive for another, and that is the widest of several such stretches. But to count as hyperbolic it has to be larger in size than ε₂ in both, and no such range is 0.05 eV wide. Within that stretch it comes nearest at 0.40 eV, where ε is 13 + 34i across c and −35 + 92i along c."]}, "run_times": {"this_property": ["r²SCAN single point with independent-particle optics (20 atoms, 192 k-points, 96-point k-mesh for the optics, 330 bands, k·p interpolation between the k-points): 12 min on 4 vCPUs (Intel Xeon)."]}}